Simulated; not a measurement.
{"what": "The passage of one W atom through monolayer h-BN with a single B vacancy, at 6% biaxial tension.", "series": ["Metals through monolayer h-BN with a single B vacancy, at 6% biaxial tension (the metal changes)", "W through monolayer h-BN with a single B vacancy, under biaxial tension (the strain changes)"], "method": "Plane-wave PAW DFT in our DFT code, with a smooth cutoff about 510 eV, Gaussian smearing of 0.01 eV, a dipole correction and a search for lower electronic states at each minimum and top. Structures, and every value that names no other method, are from r²SCAN+rVV10 on Γ alone, at its own lattice constant. The values of HSE06+rVV10, rev-vdW-DF2, RPBE are single points at those structures, and not their own minima or saddles. HSE06's rVV10 has our DFT code's own fitted damping. RPBE has no dispersion. The periodic cell is neutral, with one guest, and the sheet free-standing, with no substrate, metal film or field. Energies are static, with no zero-point or thermal terms, and with collinear spin and no spin–orbit coupling.", "search": "The learned potential PET-MAD-S 1.6 proposed the structures: it dropped the atom on up to ten spots of each face (or of one, where they're alike) and put it at 16 random places in the sheet, all within 2.3 Å of the defect's middle, and relaxed 1 way through, of which 1 had its minima relaxed in DFT. The minima and tops given here were then relaxed in r²SCAN+rVV10, with every atom free and the cell fixed, the tops by a climbing elastic band. The atom was also dropped into the widest channel in r²SCAN+rVV10 itself. The path is the lowest over all those hops, which may be joined through copies by symmetry. Hops that looked far lower than the highest weren't climbed. No path was tried on which the atom stays behind in place of one of the sheet's, so a lower route may exist.", "lab_check": "The barriers are unchecked, as we found no measured one for a metal's passage through a known opening. Against related measurements, mostly on supported sheets or bulk crystals, r²SCAN+rVV10 missed two of our marks. Taking a top under the free atom's energy plus 0.3 eV as passable, it gave 4 of 5 reported outcomes (3 of them inferred with DFT's help), but not the only one that was blocked, Au at bilayer silica. For K on graphene it gave a binding 46% (0.46 eV) stronger, and a height just over 7% lower, than those on graphite, against marks of 25% and 7%. It met our marks on 6 bond lengths in graphene's holes (1.2% off on average; 4 are EXAFS fits of N-doped carbon powders) and on adatoms' sites and magnetism (5 of 6 right, but not Co's site).", "known_errors": "The search can miss a lower path or minimum. A second one, with other random starts and twice the effort, moved 5 of 58 random cases' barriers by over 0.1 eV: one down by 0.4 eV (53%), and four up by 8 to 14%. Another learned potential led DFT to a barrier over 0.1 eV lower in 2 of 27 (by 4 to 5%), and to such a deeper minimum in 1 of 28 (by 7% of its binding). Cells about twice as large moved 10 barriers by 0.05 eV on average (1.5% of their mean, but 45% of the smallest), and their binding energies by up to 7%, though the cases that depend most on the k-mesh weren't among them. In 4 cases VASP, on the same structures, differed by up to 0.02 eV in the barrier (at most 8%) and up to 0.13 eV in the binding energy (29% of that one).", "definitions": "A minimum counts if the guest has pulled none of the sheet's atoms from its place and lies within 3.1 Å of the defect's axis, or else only where no other was found. A landing is the lowest such one that an atom dropped from that side relaxed into, which can lie within the sheet, or at which the proposed paths stopped at over 0.5 Å from the middle on that side, if the way from there has the same top. A barrier is the path's top over that landing, so it leaves out the energy to get away again afterwards. The binding energy is the free atom's and the empty sheet's, less that of the deepest minimum that counts, which needn't lie on the path. A height is over the sheet's middle plane, as that lies about the atom. The solid metal is bcc W.", "empty_sheet": {"cell": "N36B35", "unstrained_lattice_constant_A": 2.499, "faces_are_alike": true, "widest_straight_channel_radius_to_the_nuclei_A": 1.88, "buckling_A": 0.0, "cell_moment_muB": {"r²SCAN+rVV10": 1.0, "HSE06+rVV10": 1.0, "rev-vdW-DF2": 1.0, "RPBE": 1.0}, "highest_filled_and_lowest_empty_level_from_the_upper_vacuum_eV": {"r²SCAN+rVV10": [-6.23, -4.73], "HSE06+rVV10": [-6.78, -4.36]}, "about": "This is the lowest form that was found from starts near the plain cut. One whose atoms have hopped to other sites could be lower.", "largest_move_as_the_opening_relaxed_A": 0.36}, "free_atom_moment_muB": {"r²SCAN+rVV10": 6.0, "HSE06+rVV10": 6.0, "rev-vdW-DF2": 6.0, "RPBE": 6.0}, "outcome": "In r²SCAN+rVV10 the cell's moment is 3 μB at the upper landing and 1 at the top, so the barrier assumes that the spin changes freely on the way. In r²SCAN+rVV10 the opening holds the atom 10.4 eV more tightly than the perfect sheet does, so getting away costs more than passing.", "energies": {"barrier_from_above_eV": {"r²SCAN+rVV10": 0.34, "HSE06+rVV10": 0.27, "rev-vdW-DF2": 0.15, "RPBE": 0.43}, "binding_energy_eV": {"r²SCAN+rVV10": 10.92, "HSE06+rVV10": 11.15, "rev-vdW-DF2": 11.28, "RPBE": 10.08}, "top_over_the_free_atom_eV": {"r²SCAN+rVV10": -10.58, "HSE06+rVV10": -10.88, "rev-vdW-DF2": -11.13, "RPBE": -9.65}, "deepest_minimum_over_the_solid_metal_eV": {"r²SCAN+rVV10": -2.56}, "top_over_the_solid_metal_eV": {"r²SCAN+rVV10": -2.22}, "deepest_minimum_over_an_adatom_on_the_perfect_sheet_eV": {"r²SCAN+rVV10": -10.44, "HSE06+rVV10": -10.7, "rev-vdW-DF2": -10.78, "RPBE": -10.09}, "top_over_an_adatom_on_the_perfect_sheet_eV": {"r²SCAN+rVV10": -10.1, "HSE06+rVV10": -10.42, "rev-vdW-DF2": -10.63, "RPBE": -9.66}}, "agreement": {"barrier_from_above": "The 4 functionals span 0.28 eV (82% of r²SCAN+rVV10's value), and agree on the sign.", "binding_energy": "The 4 functionals span 1.20 eV (11% of r²SCAN+rVV10's value), and agree on the sign.", "top_over_the_free_atom": "The 4 functionals span 1.48 eV (14% of r²SCAN+rVV10's value), and agree on the sign."}, "landing_from_above": {"height_A": 0.79, "nearest_neighbours_A": {"N": [1.95, 1.95, 1.95]}, "guest_hirshfeld_moment_muB": 2.47, "guest_bader_charge_e": 1.53, "largest_move_of_a_sheet_atom_A": 0.16, "cell_moment_muB": {"r²SCAN+rVV10": 3.0, "HSE06+rVV10": 3.0, "rev-vdW-DF2": 3.0, "RPBE": 3.0}, "highest_filled_and_lowest_empty_level_from_the_upper_vacuum_eV": {"r²SCAN+rVV10": [-4.02, -2.14], "HSE06+rVV10": [-4.59, -1.99]}}, "top_of_the_path": {"height_A": -0.0, "nearest_neighbours_A": {"N": [1.9, 1.9, 1.9]}, "guest_hirshfeld_moment_muB": 0.7, "guest_bader_charge_e": 1.53, "largest_move_of_a_sheet_atom_A": 0.09, "cell_moment_muB": {"r²SCAN+rVV10": 1.0, "HSE06+rVV10": 3.0, "rev-vdW-DF2": 1.0, "RPBE": 3.0}, "highest_filled_and_lowest_empty_level_from_the_upper_vacuum_eV": {"r²SCAN+rVV10": [-3.49, -2.74], "HSE06+rVV10": [-4.3, -2.35]}, "energy_of_bending_the_sheet_alone_eV": 0.55}, "path": {"about": "From above to below, in r²SCAN+rVV10. Energies count from the landing from above, and the images' include the smearing's entropy.", "steps": [{"minimum_eV": 0.0, "height_A": 0.79, "nearest_neighbours_A": {"N": [1.95, 1.95, 1.95]}}, {"hop": "climbed", "top_eV": 0.34, "images_height_A": [0.79, 0.51, -0.0, -0.52, -0.79], "images_eV": [0.0, 0.13, 0.35, 0.12, 0.0], "images_cell_moment_muB": [3.0, 3.0, 3.0, 3.0, 3.0]}, {"minimum_eV": 0.0, "height_A": -0.79, "nearest_neighbours_A": {"N": [1.95, 1.95, 1.95]}}], "crosses_this_far_from_the_axis_A": 0.0}, "structures": {"about": "Cartesian positions in Å, from r²SCAN+rVV10, of the guest and of 24 of the sheet's atoms about its way.", "cell": [[15.896, 0.0, 0.0], [-7.948, 13.767, 0.0], [0.0, 0.0, 14.0]], "empty": ["N 1.64 -0.95 0.00", "B -1.37 2.37 0.00", "N -0.01 1.89 0.00", "N -1.35 3.90 0.00", "B 1.37 -2.38 0.00", "N 2.70 -3.12 0.00", "B 2.74 0.00 0.00", "N 4.05 -0.78 0.00", "B 1.37 2.37 0.00", "N 2.67 1.54 0.00", "B 0.00 4.64 0.00", "N 1.35 3.89 0.00", "B 4.01 -2.32 0.00", "B 3.99 2.30 0.00", "N -4.04 -0.78 0.00", "B -4.01 -2.32 0.00", "N -2.70 -3.11 0.00", "B -2.73 0.00 0.00", "N -1.63 -0.94 0.00", "B -3.99 2.31 0.00", "N -2.67 1.54 0.00", "B 0.00 -4.61 0.00", "B -1.36 -2.37 0.00", "N 0.00 -3.09 0.00"], "landing_from_above": ["W 0.00 0.00 0.86", "N 1.57 -0.91 0.13", "B -1.35 2.41 0.04", "N 0.00 1.81 0.14", "N -1.35 3.91 -0.01", "B 1.42 -2.38 0.04", "N 2.71 -3.13 -0.02", "B 2.77 -0.04 0.04", "N 4.06 -0.78 -0.02", "B 1.35 2.41 0.04", "N 2.67 1.54 0.04", "B 0.00 4.65 -0.02", "N 1.35 3.91 -0.01", "B 4.02 -2.32 -0.02", "B 3.99 2.30 0.01", "N -4.06 -0.78 -0.01", "B -4.02 -2.32 -0.02", "N -2.71 -3.13 -0.02", "B -2.77 -0.04 0.04", "N -1.57 -0.91 0.14", "B -3.99 2.30 0.01", "N -2.67 1.54 0.04", "B 0.00 -4.60 0.01", "B -1.42 -2.38 0.04", "N 0.00 -3.08 0.04"], "top_of_the_path": ["W 0.00 0.00 0.00", "N 1.65 -0.95 0.00", "B -1.36 2.46 0.00", "N 0.00 1.90 0.00", "N -1.36 3.94 0.00", "B 1.44 -2.41 0.00", "N 2.73 -3.15 0.00", "B 2.81 -0.05 0.00", "N 4.09 -0.79 0.00", "B 1.36 2.46 0.00", "N 2.67 1.54 0.00", "B 0.00 4.67 0.00", "N 1.36 3.94 0.00", "B 4.04 -2.33 0.00", "B 3.99 2.30 0.00", "N -4.09 -0.79 0.00", "B -4.04 -2.33 0.00", "N -2.73 -3.15 0.00", "B -2.81 -0.05 0.00", "N -1.65 -0.95 0.00", "B -3.99 2.30 0.00", "N -2.67 1.54 0.00", "B 0.00 -4.61 0.00", "B -1.44 -2.41 0.00", "N 0.00 -3.09 0.00"]}, "run_times": ["relaxation with r²SCAN+rVV10 in our DFT code (2 atoms): 4 s on 8 vCPUs (AMD EPYC).", "starting structures, relaxed by the learned potential PET-MAD-S 1.6 (71 atoms): 71 s on 4 vCPUs (AMD EPYC).", "r²SCAN+rVV10 relaxations in our DFT code, with searches for lower electronic states, 17 runs (71 to 72 atoms): 69 to 275 s each on 16 vCPUs (AMD EPYC).", "a search for resting places and paths, by the learned potential PET-MAD-S 1.6 (72 atoms): 144 s on 8 vCPUs (Intel Xeon).", "r²SCAN+rVV10 climbing elastic band in our DFT code, with a search for lower electronic states at its top (72 atoms): 312 s on 16 vCPUs (AMD EPYC).", "single points in our DFT code, with searches for lower electronic states, by r²SCAN+rVV10, rev-vdW-DF2, RPBE, 4 runs (1 to 72 atoms): 49 to 457 s each on 16 vCPUs (AMD EPYC).", "HSE06+rVV10 single point in our DFT code, started from r²SCAN+rVV10's, with searches for lower electronic states, 4 runs (1 to 72 atoms): 19 to 45 s each on one H200.", "single points in our DFT code, with searches for lower electronic states, by r²SCAN+rVV10 (71 atoms): 53 s on 16 vCPUs (AMD EPYC).", "r²SCAN+rVV10 relaxation of the solid metal in our DFT code (1 atoms): 9 s on 8 vCPUs (AMD EPYC)."]}